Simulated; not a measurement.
{"formula": "Mo2B", "space_group": "I4/mcm", "property": "surface energy and work function", "of": {"face": "(1 1 0)", "terminations": ["Mo, with 2 B at 0.63 Å beneath it as cut", "2 Mo, with Mo at 1.33 Å beneath it as cut"]}, "method": {"name": "r²SCAN on a slab", "program": "dft", "known_error": "In our r²SCAN tests, work functions were 0.2 eV too low on average and up to 0.7 (37 faces of 16 crystals), and five elements' mean surface energies within 21% of measurement; compounds' are untested."}, "notes": ["The surface stress is rough: in our test on one face of a metal, it went from 0.8 to 1.9 N/m with the mesh and the thickness.", "The cut breaks 48.4 Mo–Mo (2.66 to 3.03 Å) and 21.5 Mo–B (2.38 Å) bonds per nm², for the two new faces together.", "The slab's two sides differ, so its energy and stress are their means, and any pair of numbers is in the order of the terminations.", "The slab is bare and stoichiometric. A learned potential (PET-OMat) chose its cut and starting positions, from which r²SCAN relaxed it, with its middle held. A reconstruction may have been missed, and no other thickness was tried."], "caution": "The crystal's structure or ground state is in some doubt; see the notes after the results.", "structure": {"cell": {"a": 5.539, "c": 4.748}, "sites": [["Mo", "8h", 0.1695, 0.6695, 0], ["B", "4a", 0, 0, 0.25]], "relaxed_in": "r²SCAN", "starting_structure": "a measured one from the Crystallography Open Database", "slab": {"atoms": 24, "thickness_A": 15.7, "surface_cell": {"a": 4.58, "b": 4.58, "gamma": 117.6}}}, "values": {"mean_surface_energy_J_per_m2": 3.48, "work_function_eV": [3.69, 4.72], "mean_tensile_surface_stress_averaged_over_directions_N_per_m": 3.1, "outer_atoms_move_out_from_slab_middle_A": [{"Mo": -0.18}, {"Mo": -0.17}]}, "ground_state": {"method": "r²SCAN", "program": "dft", "energy_above_hull_meV_per_atom": 24, "magnetic_order": "none"}, "notes_on_the_results": {"notes": ["The remaining notes are on the crystal's structure and ground state.", "Learned potentials relaxed some other structures of this formula and put them higher, and DFT didn't calculate them, so one may still be lower."]}, "run_times": {"this_property": ["The learned potential PET-OMat, screening and relaxations of candidate slabs, 3 runs (at most 112 atoms): from 28 s (1 face) to 2.3 min (13 faces) on 16 vCPUs (Intel Xeon), summing to 3.5 min.", "r²SCAN relaxation in a fixed cell, 4 runs (cell with vacuum): from 81 s (24 atoms, 64 k-points, 5 steps) to 12 min (60 atoms, 28 k-points, 7 steps) on 16 vCPUs, summing to 17 min.", "r²SCAN single point, 5 runs: from 24 s (12 atoms, 1,400 k-points) to 92 s (60 atoms, 50 k-points, cell with vacuum) on 16 vCPUs, summing to 3.7 min.", "r²SCAN single point, 3 runs (6 atoms): from 28 s (2,592 k-points) to 35 s (2,800 k-points) on 4 vCPUs (AMD EPYC), summing to 93 s.", "Together these used 6.4 vCPU-hours.", "These runs were for 4 cuts of its faces together."]}}